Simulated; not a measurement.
{"formula": "Ag3Cu3P2S8", "space_group": "P1", "property": "point defect", "of": {"defect": "Ag vacancy", "site": ["Ag", "1a", 0, 0, 0]}, "method": {"name": "HSE06 supercell at one k-point, with the atoms held where r²SCAN left them after a search in PBEsol, and corrected for its size", "program": "VASP 6.6.1, with our DFT code for the band gap and the permittivities, and pydefect 0.10.1 for the correction", "known_error": "This sort of defect wasn't checked systematically, but donors' levels deeper than 0.1 eV were 0.3 eV from measured ones on average, and anion vacancies' 0.5 eV."}, "notes": ["A shallow level's depth isn't the hybrid's own, since the model takes its mass and permittivity from the study in r²SCAN.", "The remaining notes are on the crystal's structure and ground state.", "r²SCAN puts Cu's and Ag's filled d levels too high, so such a compound's gap is typically 0.6 to 1.1 eV too narrow, and can close."], "caution": "Some of these results are doubtful; see the notes after them.", "structure": {"cell": {"a": 6.261, "b": 6.365, "c": 7.705, "alpha": 89.59, "beta": 89.63, "gamma": 89.48}, "sites": [["Ag", "1a", 0, 0, 0], ["Ag", "1a", 0.0079, 0.474, 0.7398], ["Ag", "1a", 0.4834, 0.2983, 0.4914], ["Cu", "1a", 0.0023, 0.4863, 0.2464], ["Cu", "1a", 0.4877, 0.8577, 0.7512], ["Cu", "1a", 0.494, 0.8416, 0.2468], ["P", "1a", 0.4944, 0.3482, 0.0019], ["P", "1a", 0.9805, 0.974, 0.4919], ["S", "1a", 0.313, 0.9351, 0.4967], ["S", "1a", 0.3624, 0.5026, 0.2161], ["S", "1a", 0.4001, 0.0326, 1.0012], ["S", "1a", 0.4005, 0.5022, 0.7772], ["S", "1a", 0.821, 0.363, 0.0141], ["S", "1a", 0.8521, 0.8471, 0.7159], ["S", "1a", 0.859, 0.8161, 0.278], ["S", "1a", 0.8894, 0.2846, 0.4752]], "relaxed_in": "r²SCAN", "starting_structure": "a calculated one from the Materials Project"}, "values": {"host_band_gap_eV": 2.33, "stable_charges": [0, -1], "transition_levels": [{"charges": "0/-1", "above_valence_band_eV": 0.13, "below_conduction_band_eV": 2.2, "kind": "shallow acceptor"}]}, "ground_state": {"method": "r²SCAN", "program": "our DFT code", "energy_above_hull_meV_per_atom": 6, "magnetic_order": "none"}, "notes_on_the_results": {"notes": ["Charges from +1 to −1 were calculated, in a supercell of 64 atoms whose images lie 11.8 Å apart. There, at one mean-value k-point, away from Γ, VASP relaxed ten defect structures with PBEsol, and then, with r²SCAN, the best at each charge that the defect held. A relaxation stops, often at its first step in the second functional, once it is predicted to gain under 4 meV more in the first or 8 meV in the second, and that gain is counted. One that runs out of steps may have up to 50 meV left. The size correction (after Kumagai and Oba) uses a static permittivity of 9.3 to 9.9 by axis. Of three sites it is on the one that is lowest at a charge of −1, by 0.02 and 0.04 eV in PBEsol. Its other charges were started only there, and on another site its levels may differ.", "VASP then ran HSE06 on two of the defect's structures and on the perfect cell, with the atoms held. Those are the states that were stable in r²SCAN or might become so, and the hybrid hasn't tested any other charge. The valence-band top is the perfect cell's highest level, moved by r²SCAN's step from its k-point to the true top, and the gap of 2.3 eV is HSE06's by our DFT code.", "As the Fermi level rises through the gap, the defect's charge goes from 0 to −1. (0/−1) is shallow: no deeper state of its hole was found, and a hydrogen-like model with a calculated band mass of 0.84 free-electron masses binds it by roughly 0.13 eV. No positive state was found to be stable in the gap.", "Counting from the valence-band top, the study from r²SCAN's energies, in the same gap, has (0/−1) shallow, about 0.13 eV from the valence-band top by a hydrogen-like model.", "At a charge of −1, its 4 nearest S (at first 2.52 to 2.59 Å away) move by up to 0.3 Å inwards.", "In HSE06 some of the charge is in a band at a charge of 0, so that state is left out.", "These further numbers aren't settled. A state at a charge of 0 isn't counted, since some of the charge is in a band. If it is counted, then by HSE06's own states, at 0 and −1, (0/−1) lies 0.17 eV above the valence-band top. The energy of so spread a hole depends on the cell. At its one k-point, the perfect crystal's highest filled level lies 0.16 eV below the valence-band top, and the hole gains up to 0.11 eV by exchange with itself."]}, "run_times": {"this_property": ["Our DFT code, r²SCAN single point (16 atoms, 36 k-points): 21 s on 4 vCPUs (AMD EPYC).", "Our DFT code, HSE06 single point with band energies (16 atoms, 54 k-points, bands at 4 k-points): 3.0 min on 32 vCPUs (AMD EPYC).", "Our DFT code, r²SCAN single point with band energies (16 atoms, 64 k-points, bands at 4 k-points): 13 s on 16 vCPUs (AMD EPYC).", "Our DFT code, r²SCAN DFPT Γ-point phonons, permittivity and Born charges with their ground state (16 atoms, 54 k-points, further k-points of its own for the field's response): 3.4 min on 16 vCPUs (AMD EPYC).", "pydefect, finite-size charge corrections, 10 runs: 2 to 3 s each on 4 vCPUs, summing to 26 s.", "Its runs, timed or not, include those on the perfect crystal, and the semilocal search for the defect's structures."]}}